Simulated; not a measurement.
{"formula": "Ca4LaO(BO3)3", "space_group": "Cm", "property": "point defect", "of": {"defect": "Zr on La's site"}, "method": {"name": "r²SCAN supercell at one k-point, searched from several starting structures in PBEsol, corrected for its size, and set against HSE06's band edges", "program": "VASP 6.6.1, with our DFT code for the band edges and the permittivity, and pydefect 0.10.1 for the correction"}, "notes": ["Charges from +1 to −3 were calculated, in a supercell of 72 atoms whose images lie 9.8 Å apart. There, at one mean-value k-point, away from Γ, VASP relaxed 19 defect structures with PBEsol, and then, with r²SCAN, the best at each charge that the defect held. A relaxation stops, often at its first step in the second functional, once it is predicted to gain under 4 meV more in the first or 8 meV in the second, and that gain is counted. One that runs out of steps may have up to 50 meV left. The size correction (after Kumagai and Oba) uses a static permittivity of 8.8 to 14.7 by axis.", "Each charge's spin was chosen at a k-point that splits degenerate levels, and in PBEsol unless another came close there, so a higher one may be the true one. Only the nearest neighbours are listed, so longer bonds may be left out. HSE06 often makes so wide a gap too narrow, by a few tenths of an eV or, in the widest, by over 2 eV, so levels may lie further from one edge or both than is given, and one just inside the true gap may be missed. The edges' error also passes into the formation energies of charged states, and of those with a shallow or localised carrier.", "The remaining notes are on the crystal's structure and ground state.", "The gap in r²SCAN is typically 20 to 30% too narrow, by our tests."], "caution": "Some of these results are doubtful; see the notes after them.", "structure": {"cell": {"a": 8.147, "b": 16.047, "c": 3.628, "beta": 101.4}, "sites": [["Ca", "4b", 0, 0.1144, 0], ["Ca", "4b", 0.1287, 0.3186, 0.3381], ["La", "2a", 0.3532, 0, 0.6652], ["B", "2a", 0.7412, 0, 0.3764], ["B", "4b", 0.3128, 0.1958, 0.7578], ["O", "2a", 0.1734, 0, 0.0818], ["O", "2a", 0.5683, 0, 0.279], ["O", "4b", 0.1601, 0.1687, 0.5588], ["O", "4b", 0.322, 0.2707, 0.9453], ["O", "4b", 0.326, 0.4252, 0.4247], ["O", "4b", 0.4554, 0.1485, 0.7631]], "relaxed_in": "r²SCAN", "starting_structure": "a measured one from the Crystallography Open Database"}, "values": {"host_band_gap_eV": 6.06, "stable_charges": [1, 0], "further_charges_may_be_stable": true, "transition_levels": [{"charges": "+1/0", "above_valence_band_eV": null, "below_conduction_band_eV": null}], "formation_energy_with_fermi_level_at_valence_band_top_eV": {"+1": -2.98, "0": null}, "formation_energy_with_fermi_level_in_mid_gap_eV": 0.05, "growth_for_these_energies": {"favours_the_defect": "most", "chemical_potentials_from_elements_at_0_K_eV": {"Zr": -2.21, "La": -2.1}, "in_equilibrium_with": ["solid Ca₃(BO₃)₂ from the Materials Project", "solid La₂₆O₂₇(BO₃)₈ from the Materials Project", "solid Ca₃La₃(BO₃)₅ from the Materials Project", "solid ZrB₂ from the Materials Project", "solid La₂Zr₂O₇ from the Materials Project"]}, "unpaired_electrons": {"+1": 0, "0": 1}}, "ground_state": {"method": "r²SCAN", "program": "our DFT code", "energy_above_hull_meV_per_atom": 1, "magnetic_order": "none"}, "notes_on_the_results": {"notes": ["Aligned by the mean electrostatic potential, HSE06's valence-band top lies 0.78 eV below r²SCAN's, and its conduction-band bottom 0.33 eV above r²SCAN's, whose gap is 4.95 eV with the supercell's settings. Unless it is said below, a deep level stays put while those edges move, so its depth changes by that edge's shift.", "The charges' crossing (+1/−3) lies 5.58 eV above the valence-band top.", "At a charge of +1, it has 6 O at 2.02 to 2.26 Å, where La had 6 O at 2.30 to 2.55 Å. At a charge of −3, it has 6 O at 2.11 to 2.49 Å, where La had 6 O at 2.30 to 2.55 Å, and lies 0.3 Å off the site. At a charge of 0 the defect has the localised electron. 78% of its orbital is on one Zr. The Zr's 6 bonds to O, of 2.02 to 2.26 Å, lengthen by between 0.02 and 0.17 Å.", "These energies put the crystal 1 meV per atom above its competing phases of other formulas, which is within the functional's error, so it is taken as level with them, which narrows the chemical potentials' range or fixes them.", "The following capture's numbers are only for information, and aren't settled, since the energy of one of its two charges isn't. At a charge of 0 the defect can capture a hole from the valence-band top, which frees 4.58 eV. The atoms then move, by 1.9 amu^½ Å in mass-weighted distance, and give 1.33 eV to phonons, so the emission peaks at 3.26 eV. Of that relaxation, 0.48 eV is the correction for the cell's size, mostly for the ions' polarisation beyond it. The motion and its forces are only those within the cell. By the forces that set off that motion, the phonons' mean energy is 72 meV, and so the Huang–Rhys factor is 18. That makes the band 0.73 eV wide at half its height in the cold, and 0.77 eV at 300 K. The two states' parabolas cross 2.0 eV up, which is the classical barrier to capture without light. Any error in HSE06's gap passes into these energies.", "Where Zr has a partly filled d or f shell, its levels are less sure, since r²SCAN misplaces such a shell. Much of the conduction-band bottom lies on La, whose 4f levels r²SCAN misplaces, so the defect's levels are less sure than usual.", "At a charge of 0 the electron settles deeply on Zr, whose empty d levels r²SCAN may put far too low, so that charge's energy and levels aren't settled. Whether a charge more negative than 0 is stable isn't known, since that turns on an energy that this method can't give.", "These numbers aren't settled, and are only for information. With the Fermi level at the valence-band top, the formation energy came out at 1.61 eV at a charge of 0, 7.75 eV at −1, 13.59 eV at −2 and 19.36 eV at −3. A localised carrier's energy is from an orbital of the distorted cell without it, and moves with its band edge from r²SCAN to HSE06. Counted from the valence-band top, the runs put the level (+1/0) at 4.58 eV and the level (0/−3) at 5.92 eV.", "O₂ is taken as no richer than at 1000 K and 1 bar, and all else is at 0 K. With the Fermi level less than 2.98 eV above the valence-band top its energy is below zero, so it would form until it had pushed the Fermi level back."], "on_the_method": {"known_error": "Twenty donors' levels were 0.15 eV from measured ones on average, but the seven deeper than 0.1 eV were 0.4 off and the worst 1.4; formation energies were 0.5 eV off for Schottky and Frenkel pairs, nearly all in halides, and a like calculation of neutral oxygen vacancies was 0.8 eV off."}}, "run_times": {"this_property": ["Our DFT code, r²SCAN single point (18 atoms, 48 k-points): 15 s on 4 vCPUs (AMD EPYC).", "Our DFT code, HSE06 single point (18 atoms, 24 k-points): 41 s on 16 vCPUs (AMD EPYC).", "Our DFT code, r²SCAN single point with band energies (18 atoms, 81 k-points, bands at 4 k-points): 18 s on 4 vCPUs (AMD EPYC).", "Our DFT code, r²SCAN DFPT Γ-point phonons, permittivity and Born charges with their ground state (18 atoms, 48 k-points, further k-points of its own for the field's response): 48 s on 16 vCPUs (AMD EPYC).", "pydefect, finite-size charge corrections, 28 runs: 2 to 4 s each on 4 vCPUs, summing to 79 s.", "Its runs, timed or not, include those on the perfect crystal, and any on an element, but not those behind its hull of competing phases."]}}